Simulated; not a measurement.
{"material": "amorphous SiO₂/largely crystalline HfO₂ with an oxide layer of 75% In and 25% Sr", "family": "dipole layers between amorphous silica and largely crystalline hafnia", "design": {"dopant": "In", "codopant": "Sr", "share": 25}, "added_cations_1e14_per_cm2": {"In": 5.44, "Sr": 1.81}, "method": "Learned potentials made this structure. NEP89 quenched the two films, and PET-MAD relaxed them, and then, with every mass set to 25 u, melted the middle of the stack at 5000 K, held it at 3200 K for 4.5 ps, cooled it to 1400 K in 9 ps and then to 100 K, and relaxed it. r²SCAN at 500 eV (PAW, Γ point, dipole correction) then relaxed it for up to 12 steps, towards 0.12 eV/Å. Atoms tagged 0 stayed where the potentials put them, and those tagged 2 moved as one body. The undoped stacks' and crystalline oxides' values were calculated beforehand in the DFT code, with the same PAW files. A threshold shift is the vacuum step of a blank, which is the same stack with a layer of HfO₂, less this stack's.", "check_against_measurements": "This method missed its check: for six elements, differences between mean shifts were 0.32 V off, where 0.25 was allowed and predicting no change gives 0.44. That supports a large change's direction, and not its size. The other quantities are unchecked. No measured shift was compared for In. Measured with Sr alone, in other stacks: the most negative of five caps of unknown dose (Kirsch et al., Applied Physics Letters, 2008), whose shifts were 0.25 to 0.6 V in size (Sivasubramani et al., VLSI Symposium 2007).", "limits": "There is no silicon channel, gate metal or fixed charge, and the layer was put at the interface by hand. The potentials have no explicit long-range electrostatics. PET-MAD's energies favour large dipoles more than r²SCAN's do, so it probably exaggerates differences between layers. The slab's free faces can set its gap. The melt's height is fixed by an assumed volume for each oxide, which the added thickness mostly repeats.", "note": "This is one small glass. Its step scatters from glass to glass by 0.6 to 1.2 V, depending on the layer, so only the mean of many is a prediction. A state's shares are as the DFT code divides it among the atoms, and another division would give other shares.", "zero_of_the_shifts": "The blank only adds HfO₂ to HfO₂, which should shift nothing, yet its vacuum step lies 0.26 ± 0.05 V from that of the stack with no layer, for an unknown cause. So the zero of these shifts is unsure by about that much, and those from the blank were mostly more negative than the measured ones.", "threshold_shift_of_all_cells_V": {"mean": -0.549, "standard_error": 0.076, "cells": 127, "mean_from_the_stack_with_no_layer": -0.278}, "r2SCAN": {"vacuum_step_hafnia_less_silica_eV": -0.561, "slab_gap_eV": 3.465, "highest_filled_state_shares": {"Si": 0.0, "O": 0.95, "Hf": 0.02, "Sr": 0.0, "In": 0.02}, "lowest_empty_state_shares": {"Si": 0.05, "O": 0.58, "Hf": 0.03, "Sr": 0.02, "In": 0.32}, "threshold_shift_V": -0.967, "largest_force_left_eV_per_angstrom": 0.076, "dopants": {"In": {"effective_coordination_number": 4.88, "oxygen_bond_angstrom": 2.132, "share_of_its_oxygens_on_Si": 0.45, "share_of_its_oxygens_on_Hf": 0.45}, "Sr": {"effective_coordination_number": 5.96, "oxygen_bond_angstrom": 2.587, "share_of_its_oxygens_on_Si": 0.38, "share_of_its_oxygens_on_Hf": 0.62}}, "Si_O_Si_bridges": 43, "oxygens_on_one_Si": 10, "O_O_bonds": 0}, "structure_from_the_learned_potentials": {"cell_angstrom": [10.5, 10.5, 29.0], "elements": "Si O O O O O O O O O Si O Si O O Si Si Si O O O O Si O O O O O Si O O Si O O O Si Si O O O O O O O O Si O Si O O Si Si Si O Si Si Si Si O O Si O O Si O O O Si O O Si O O O Hf Hf Hf O O Hf Hf O O O O Hf O O O Hf O O Hf O O O Hf O O Hf Hf Hf O Hf O O O O Hf O Hf O O O Hf Hf O O O O Hf O Hf O Hf O O O O Hf O O O O O O O Hf O O O O Hf Hf O Sr O O In In In O O O Sr O In O O In O In O", "tags": "1011111110001011000010010010010011111100010010001011111110001100110001112112111111112222111212121212212112212222211121222121221212221121112112221111111111111111111", "positions_angstrom": [[6.894, 4.307, 11.87], [1.604, 3.578, 8.805], [9.133, 1.504, 9.834], [0.966, 1.959, 10.857], [8.279, 5.169, 11.853], [7.654, 9.831, 10.19], [9.468, 1.016, 12.347], [5.914, 4.716, 10.603], [5.208, 0.546, 10.71], [5.848, 6.997, 9.168], [1.526, 3.075, 7.272], [8.261, 9.441, 5.54], [7.901, 1.487, 12.692], [1.726, 1.472, 7.206], [10.079, 7.296, 11.938], [1.162, 7.124, 11.566], [8.939, 3.014, 6.187], [4.393, 4.19, 7.214], [9.164, 0.213, 7.664], [5.529, 4.785, 6.155], [3.262, 1.744, 9.556], [5.599, 0.946, 6.369], [9.341, 0.075, 6.046], [2.395, 8.003, 12.281], [7.541, 5.536, 7.725], [2.897, 3.779, 6.608], [7.936, 6.492, 15.212], [0.413, 10.182, 5.784], [8.28, 0.438, 8.984], [1.453, 5.613, 12.001], [4.138, 5.215, 8.446], [7.196, 8.347, 6.173], [2.764, 3.584, 11.402], [7.458, 7.575, 12.386], [0.209, 9.998, 10.389], [10.234, 0.968, 10.887], [1.436, 9.204, 9.637], [6.183, 4.594, 13.341], [1.435, 9.415, 8.024], [3.192, 10.084, 6.136], [8.231, 4.339, 5.483], [7.313, 2.726, 11.831], [5.116, 2.912, 7.91], [6.744, 0.899, 8.699], [8.408, 6.871, 9.912], [7.1, 5.345, 6.165], [7.702, 2.66, 7.21], [7.386, 6.855, 8.669], [2.813, 9.794, 10.264], [7.171, 6.848, 5.485], [2.162, 2.768, 10.133], [4.946, 5.791, 9.784], [2.32, 0.519, 16.302], [3.411, 9.834, 16.394], [3.966, 0.305, 9.73], [8.564, 6.782, 11.547], [6.318, 9.948, 11.204], [1.708, 10.411, 6.768], [7.702, 8.119, 7.702], [9.097, 1.572, 5.395], [4.037, 7.714, 12.014], [4.466, 7.32, 13.523], [4.488, 10.1, 8.365], [6.295, 1.896, 7.507], [1.277, 7.635, 10.007], [3.861, 2.542, 19.785], [5.653, 8.899, 6.19], [4.717, 10.113, 6.756], [10.487, 3.394, 6.698], [4.404, 0.809, 18.152], [1.992, 4.256, 12.706], [4.007, 6.498, 10.904], [4.791, 5.991, 23.605], [6.664, 7.605, 17.905], [5.299, 5.916, 18.068], [6.23, 9.494, 22.078], [10.499, 2.539, 18.279], [4.15, 4.17, 17.847], [9.105, 6.102, 19.609], [7.961, 0.746, 19.457], [2.73, 7.672, 19.477], [6.929, 1.091, 17.772], [6.538, 2.5, 19.937], [6.531, 5.992, 19.924], [2.349, 5.993, 23.554], [0.979, 2.494, 22.073], [10.042, 9.493, 23.605], [5.115, 0.744, 21.787], [4.087, 7.627, 17.813], [5.397, 2.558, 18.243], [6.04, 9.369, 16.102], [10.364, 7.744, 21.79], [5.117, 9.393, 17.958], [5.116, 7.742, 21.791], [8.523, 10.058, 15.424], [10.365, 4.244, 21.789], [0.085, 9.475, 18.352], [2.349, 2.494, 23.546], [5.16, 5.828, 15.91], [8.896, 4.242, 23.182], [6.233, 2.493, 22.083], [7.997, 4.36, 19.504], [10.042, 5.993, 23.604], [7.912, 7.728, 19.497], [3.759, 9.412, 19.638], [5.115, 4.242, 21.79], [2.391, 0.741, 21.591], [5.219, 8.747, 11.507], [0.98, 5.994, 22.079], [2.349, 9.497, 23.551], [3.643, 4.241, 23.179], [7.6, 2.496, 23.561], [7.643, 4.239, 21.598], [5.766, 2.575, 15.958], [2.747, 4.205, 19.465], [0.204, 5.995, 18.027], [7.643, 0.749, 21.598], [1.29, 2.408, 19.923], [7.642, 7.743, 21.597], [4.79, 9.492, 23.602], [3.643, 0.742, 23.176], [9.042, 2.546, 19.697], [6.23, 5.992, 22.08], [3.854, 5.946, 19.628], [3.644, 7.742, 23.18], [7.6, 9.497, 23.551], [6.498, 9.56, 19.731], [2.393, 4.245, 21.592], [1.254, 9.538, 19.959], [8.894, 7.743, 23.181], [10.044, 2.492, 23.602], [10.364, 0.743, 21.787], [9.406, 4.324, 17.917], [1.432, 4.07, 17.942], [4.791, 2.491, 23.605], [1.398, 7.824, 17.954], [9.378, 7.85, 17.721], [2.851, 0.768, 19.557], [7.6, 5.994, 23.553], [9.563, 0.698, 18.028], [10.217, 2.625, 16.138], [2.392, 7.743, 21.596], [0.98, 9.493, 22.077], [8.896, 0.743, 23.181], [6.736, 4.31, 17.927], [8.131, 4.152, 15.767], [3.033, 4.585, 13.979], [8.044, 1.918, 14.263], [9.957, 0.935, 14.994], [6.767, 0.741, 15.661], [4.724, 4.018, 14.973], [1.302, 5.957, 19.825], [1.628, 0.715, 17.866], [0.843, 3.454, 13.501], [2.858, 7.527, 15.574], [0.886, 5.776, 16.114], [1.411, 3.803, 15.542], [6.931, 0.182, 12.563], [2.649, 2.019, 15.761], [6.354, 6.69, 13.953], [9.068, 9.437, 19.725], [7.913, 8.247, 16.195], [1.044, 10.283, 15.539]]}, "structure_after_r2SCAN": {"cell_angstrom": [10.5, 10.5, 29.0], "elements": "Si O O O O O O O O O Si O Si O O Si Si Si O O O O Si O O O O O Si O O Si O O O Si Si O O O O O O O O Si O Si O O Si Si Si O Si Si Si Si O O Si O O Si O O O Si O O Si O O O Hf Hf Hf O O Hf Hf O O O O Hf O O O Hf O O Hf O O O Hf O O Hf Hf Hf O Hf O O O O Hf O Hf O O O Hf Hf O O O O Hf O Hf O Hf O O O O Hf O O O O O O O Hf O O O O Hf Hf O Sr O O In In In O O O Sr O In O O In O In O", "tags": "1011111110001011000010010010010011111100010010001011111110001100110001112112111111112222111212121212212112212222211121222121221212221121112112221111111111111111111", "positions_angstrom": [[6.967, 4.28, 11.724], [1.604, 3.578, 8.805], [9.198, 1.506, 9.768], [1.076, 1.912, 10.792], [8.353, 5.152, 11.745], [7.687, 9.837, 10.17], [9.583, 1.002, 12.223], [5.984, 4.69, 10.468], [5.23, 0.553, 10.722], [5.848, 6.997, 9.168], [1.526, 3.075, 7.272], [8.261, 9.441, 5.54], [8.01, 1.542, 12.511], [1.726, 1.472, 7.206], [10.132, 7.27, 11.899], [1.202, 7.064, 11.508], [8.939, 3.014, 6.187], [4.393, 4.19, 7.214], [9.164, 0.213, 7.664], [5.529, 4.785, 6.155], [3.31, 1.713, 9.461], [5.599, 0.946, 6.369], [9.341, 0.075, 6.046], [2.427, 7.921, 12.266], [7.541, 5.536, 7.725], [2.897, 3.779, 6.608], [8.234, 6.56, 14.874], [0.413, 10.182, 5.784], [8.28, 0.438, 8.984], [1.456, 5.52, 11.831], [4.138, 5.215, 8.446], [7.196, 8.347, 6.173], [2.928, 3.571, 11.26], [7.483, 7.576, 12.268], [0.241, 9.953, 10.343], [10.33, 0.95, 10.768], [1.482, 9.173, 9.62], [6.242, 4.535, 13.159], [1.435, 9.415, 8.024], [3.192, 10.084, 6.136], [8.231, 4.339, 5.483], [7.412, 2.708, 11.571], [5.116, 2.912, 7.91], [6.744, 0.899, 8.699], [8.464, 6.88, 9.855], [7.1, 5.345, 6.165], [7.702, 2.66, 7.21], [7.386, 6.855, 8.669], [2.84, 9.78, 10.273], [7.171, 6.848, 5.485], [2.244, 2.743, 10.06], [4.971, 5.771, 9.76], [2.791, 0.733, 15.839], [3.857, 10.014, 15.958], [3.996, 0.288, 9.734], [8.616, 6.771, 11.486], [6.355, 9.952, 11.194], [1.708, 10.411, 6.768], [7.702, 8.119, 7.702], [9.097, 1.572, 5.395], [4.094, 7.698, 11.976], [4.56, 7.374, 13.471], [4.488, 10.1, 8.365], [6.295, 1.896, 7.507], [1.342, 7.6, 9.963], [4.241, 2.646, 19.379], [5.653, 8.899, 6.19], [4.717, 10.113, 6.756], [10.487, 3.394, 6.698], [4.829, 0.884, 17.784], [2.132, 4.225, 12.54], [4.051, 6.461, 10.9], [5.192, 6.105, 23.186], [6.962, 7.706, 17.458], [5.648, 6.021, 17.657], [6.631, 9.608, 21.659], [10.851, 2.65, 17.906], [4.482, 4.237, 17.421], [9.453, 6.244, 19.195], [8.365, 0.855, 19.096], [3.091, 7.766, 19.042], [7.384, 1.257, 17.424], [6.938, 2.611, 19.555], [6.901, 6.122, 19.513], [2.75, 6.107, 23.134], [1.38, 2.608, 21.654], [10.442, 9.607, 23.185], [5.516, 0.858, 21.368], [4.367, 7.693, 17.31], [5.787, 2.647, 17.871], [6.512, 9.48, 15.676], [10.765, 7.858, 21.371], [5.431, 9.44, 17.444], [5.517, 7.856, 21.372], [9.098, 10.236, 15.092], [10.766, 4.358, 21.37], [0.409, 9.582, 18.007], [2.75, 2.608, 23.127], [5.519, 5.734, 15.584], [9.296, 4.356, 22.763], [6.633, 2.607, 21.664], [8.364, 4.472, 19.112], [10.442, 6.107, 23.185], [8.205, 7.865, 19.064], [4.144, 9.474, 19.176], [5.516, 4.356, 21.371], [2.792, 0.855, 21.172], [5.25, 8.75, 11.437], [1.381, 6.108, 21.659], [2.75, 9.611, 23.132], [4.044, 4.355, 22.76], [8.001, 2.61, 23.141], [8.044, 4.353, 21.178], [6.112, 2.605, 15.685], [3.116, 4.297, 19.04], [0.475, 6.145, 17.678], [8.044, 0.863, 21.179], [1.696, 2.525, 19.485], [8.043, 7.857, 21.178], [5.191, 9.606, 23.183], [4.044, 0.856, 22.757], [9.435, 2.675, 19.337], [6.63, 6.106, 21.661], [4.22, 6.045, 19.202], [4.045, 7.856, 22.761], [8.001, 9.611, 23.132], [6.898, 9.656, 19.303], [2.794, 4.359, 21.173], [1.663, 9.684, 19.538], [9.295, 7.857, 22.762], [10.444, 2.606, 23.183], [10.765, 0.857, 21.367], [9.754, 4.432, 17.54], [1.781, 4.22, 17.505], [5.191, 2.605, 23.186], [1.713, 7.959, 17.545], [9.684, 7.989, 17.326], [3.248, 0.855, 19.123], [8.001, 6.108, 23.134], [9.973, 0.812, 17.72], [10.541, 2.687, 15.807], [2.793, 7.857, 21.177], [1.381, 9.607, 21.658], [9.296, 0.857, 22.762], [7.08, 4.415, 17.57], [8.374, 4.236, 15.429], [3.156, 4.66, 13.765], [8.286, 2.114, 13.994], [10.445, 1.172, 14.401], [7.26, 0.852, 15.38], [4.782, 3.891, 14.863], [1.666, 6.07, 19.409], [2.047, 0.843, 17.375], [1.042, 3.306, 13.303], [2.811, 7.838, 15.192], [1.019, 5.973, 15.716], [1.623, 4.003, 15.299], [7.028, 0.234, 12.507], [3.156, 2.291, 15.414], [6.438, 6.629, 13.863], [9.455, 9.516, 19.382], [8.364, 8.384, 15.69], [1.639, 10.606, 14.847]]}, "run_times": ["melt and quench of 2 cells with the learned potential PET-MAD, 64 runs (163 atoms): 2,027 to 4,912 s each on 4 vCPUs (AMD EPYC, Intel Xeon).", "r²SCAN relaxation, 127 runs (163 atoms): 136 to 1,043 s each on 16 vCPUs (AMD EPYC, Intel Xeon).", "HSE06 single point, 4 runs (163 atoms): 420 to 833 s each on 16 vCPUs (AMD EPYC, Intel Xeon)."]}